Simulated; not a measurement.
{"formula": "CuCd(SeO3)2", "space_group": "P2_1/c", "property": "relaxed structure and ground state", "method": {"name": "LDA", "program": "dft", "in_general": "The crystal is relaxed with density functional theory in a plane-wave PAW code, using LDA, the local density approximation, with spin. DFT starts from a learned potential's guess (PET-MAD or PET-OMat) where that lies near the starting structure, and from the starting structure too where the guess goes far. A few collinear magnetic orders are tried wherever a moment survives, and the relaxation keeps the starting symmetry unless such an order lowers it. All this is at 0 K, for perfectly ordered crystals, without zero-point energy, spin–orbit coupling, a Hubbard U or long-range dispersion forces.", "caveats": ["Its PAW files were made for PBE, and in tests two programs' LDA formation energies typically differed by 0.01 eV per atom, and by 0.02 in oxides."]}, "structure": {"cell": {"a": 7.424, "b": 10.184, "c": 7.042, "beta": 93.59}, "sites": [["Cu", "4e", 0.1828, 0.0835, 0.4801], ["Cd", "4e", 0.2363, 0.0554, 0.0222], ["Se", "4e", 0.0743, 0.7271, 0.7471], ["Se", "4e", 0.4423, 0.6077, 0.1912], ["O", "4e", 0.0481, 0.6236, 0.9353], ["O", "4e", 0.0516, 0.6158, 0.565], ["O", "4e", 0.1394, 0.2047, 0.2722], ["O", "4e", 0.2816, 0.0138, 0.7174], ["O", "4e", 0.369, 0.0099, 0.3381], ["O", "4e", 0.4874, 0.6421, 0.4235]], "relaxed_in": "LDA", "starting_structure": "a measured one from the Crystallography Open Database", "before_relaxation": {"space_group": "P2_1/c", "cell": {"a": 7.515, "b": 10.394, "c": 7.257, "beta": 94.4}, "sites": [["Cu", "4e", 0.1835, 0.0819, 0.4769], ["Cd", "4e", 0.2396, 0.0497, 0.0134], ["Se", "4e", 0.0676, 0.7201, 0.7462], ["Se", "4e", 0.4468, 0.6071, 0.1975], ["O", "4e", 0.0433, 0.6198, 0.9278], ["O", "4e", 0.0477, 0.6139, 0.5687], ["O", "4e", 0.139, 0.2109, 0.2787], ["O", "4e", 0.2882, 0.011, 0.7123], ["O", "4e", 0.3685, 0.0144, 0.3305], ["O", "4e", 0.4866, 0.6382, 0.424]]}}, "values": {"volume_Å3_per_atom": 13.28, "density_g_per_cm3": 5.37, "formation_energy_eV_per_atom": -1.058, "band_gap_eV": 0.67, "least_direct_gap_eV": 0.67, "magnetic_order": "antiferromagnetic", "net_spin_moment_μB_per_formula_unit": 0.0, "largest_atomic_spin_moment_μB": 0.57}, "measured": ["Measured at an unlisted temperature: a = 7.515 Å, b = 10.394 Å, c = 7.257 Å and β = 94.40° (Cao et al., Dalton Transactions, 2015; COD 7035127). The relaxed volume is 6.0% smaller. In the measured cell, the relaxed fractional coordinates put every atom within 0.10 Å of its measured place."], "notes_on_the_results": {"notes": ["Relaxed CuCd(SeO₃)₂: space group P2_1/c, 40 atoms in the primitive cell, 13.28 Å³ per atom, 5.37 g/cm³", "Neighbours: Cu has 5 O (4 at 1.89 to 1.93 and 1 at 2.35 Å). Cd has 7 O (6 at 2.23 to 2.47 and 1 at 2.86 Å) [1 more O at 3.07 Å]. Se1 and Se2 have 3 O at 1.69 to 1.74 Å [SeO₃ trigonal pyramid]. O1 has 1 Se at 1.71 Å and 2 Cu at 1.89 and 2.35 Å. O2 has 1 Se at 1.71 Å and 2 Cd at 2.25 and 2.27 Å. O3, O4 and O5 have 1 Se at 1.73 to 1.74 Å, 1 Cu at 1.91 to 1.93 Å (Se–O–Cu 114 to 117°) and 1 Cd at 2.23 to 2.47 Å. O6 has 1 Se at 1.69 Å and 2 Cd at 2.24 and 2.86 Å. The shortest Cd–Se distance is 3.07 Å, Cu–Cu 3.23 Å, Cu–Cd 3.29 Å and Cd–Cd 3.68 Å.", "Formation energy: −1.058 eV per atom, from fcc Cu (space group Fm-3m), hcp Cd (space group P6_3/mmc), trigonal Se (space group P3_121) and O₂ molecules.", "Magnetism: antiferromagnetic, with no net moment. Spins are parallel out to 4.89 Å, and opposed in all of the Cu–Cu pairs at 5.00 Å and in none at 6.53 Å. The spins form (100) layers 2.7 to 4.7 Å apart, two up and two down. The moments within atomic spheres, whose radii are about 0.4 of each atom's shortest bond and so grow with it, are Cu ±0.57, O1 ±0.09, O3 ±0.09, O4 ±0.06, O5 ±0.08 μB.", "This is the lowest state found from 14 collinear starts. On the structure relaxed from parallel spins, rougher runs with fewer k-points give the states these energies in meV per Cu, by the share of Cu–Cu pairs that are opposed: this order (none at 3.23 Å, none at 4.89 Å and all at 5.00 Å), −3.2; all at 3.23 Å, none at 4.89 Å and all at 5.00 Å, −1.8; none at 3.23 Å, half at 4.89 Å and all at 5.00 Å, −0.4; parallel, 0. With the full k-points, and relaxed only where that promised a gain, this state lies 3.2 meV per Cu below parallel spins. Relaxing this order promised next to no gain, so its structure is the one to which the parallel start relaxed. The list leaves out further states, from +0.3 up.", "Band gap (LDA): 0.67 eV, direct. That is in the zone of the magnetic cell, which is twice as large as the crystal's primitive cell and folds its bands."]}, "run_times": {"this_calculation": ["The learned potential PET-MAD, first guess at the structure, which DFT may not use (40 atoms): 17 s on 4 vCPUs (AMD EPYC).", "LDA single point, 20 runs (spin-polarised): from 10 s (40 atoms, 24 k-points, light settings) to 43 s (40 atoms, 96 k-points) on 16 vCPUs (AMD EPYC), summing to 6.8 min.", "LDA single point (40 atoms, 24 k-points, light settings): 19 s on 4 vCPUs (AMD EPYC).", "LDA relaxation (40 atoms, 36 k-points, spin-polarised, 8 steps): 56 s on 16 vCPUs (AMD EPYC).", "LDA single point with band energies, 2 runs (80 atoms, 42 k-points, spin-polarised): 93 s (bands at 28 k-points) and 6.3 min (bands at 75 k-points) on 16 vCPUs (AMD EPYC).", "Together these used 4.2 vCPU-hours."]}}